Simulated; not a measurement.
{"film": "amorphous In–Zn oxide (In:Zn = 5:1)", "defect": "an added water molecule", "series": "Water molecules in amorphous In–Zn oxide (In:Zn = 5:1), from site to site", "method": "Plane-wave PAW DFT in our DFT code, at the one k-point (¼, ¼, ¼) and at the film's own fixed lattice. r²SCAN found the structures, with the middle of a smooth cutoff at 330 eV in the searches and then at 540 eV. HSE06, DD-PBE0 and HISS are single points at those structures, at 510 eV. DD-PBE0 has 1/ε∞ = 0.244 of exact exchange, by the film's calculated ε∞, and HISS is a double range-separated hybrid. An even number of electrons was relaxed without spin, and then tested for a lower magnetic state in r²SCAN, but not in the hybrids. \"HSE06, relaxed\" is no single point, but has each structure converged again in HSE06. At each charge DFT relaxed starting structures about the site. Where a first round of those gave a form of the wanted sort, with an even number of electrons, a learned potential proposed more. The lowest form of that sort was taken, which needn't be the lowest in the cell. Where hops were searched, it then settled, step by step, into any lower minimum that it reaches with its charge kept, either over less than 0.2 eV or, if that minimum is no hop away, by a way no higher than its lowest hop. The film wasn't annealed about it. Only the neutral molecule was searched, whole or split into two hydroxyls. For those, each H in turn was also tried on every O within 6 Å of the chosen one, so they needn't be neighbours. The first starts lay within about 3.5 Å of the chosen O, and were followed wherever they relaxed to. No dispersion correction was added, which would lower a molecule's energy in the film. Its turning and rattling are treated as harmonic vibrations, which is crude in a wide void. A formation energy counts from the free molecule at rest. The edges are from a 2×2×2 mesh through Γ. Electrons that spread over more than a quarter of the atoms are the band's, and give no value. Atoms' charges and spins, lengths and harmonic wavenumbers are r²SCAN's, the last with all but the defect's own atoms held. A free energy adds the ideal gases, those atoms' modes and an O₂'s spin states, less the chosen O's three modes for each O of the film that those atoms include or replace, and no other change in the film's vibrations or edges. To see whether the glass itself had relaxed, each of r²SCAN's forms was undone and relaxed, which can miss a gain. A form one hop away wasn't, and may include one. It's the end of a hop that was recorded, and others may end lower. In, Ga and Zn count as bonded to O, F or N within 2.65, 2.35 and 2.5 Å, and to Cl within 0.35 more. Two anions are bonded within 2.1 Å, or 2.3 with Cl. A metal's count of O leaves out an added O₂. Its bond to O is broken or made if it passes that length by 0.15 Å on both sides. Coordinates are in Å from the middle of the defect's anions, or from the O that has most of a lone hole, as are a form's distances to the chosen site and to other forms. The film's change leaves out any atom that is added or taken out, with its bonds.", "film's_making": "The film is modelled by 7 cubic, periodic and stoichiometric cells of 174 atoms, with no surface and no hydrogen of their own. A learned potential cooled each from a melt, at 30 K/ps from 1,900 to 700 K, at no pressure. Most compositions were cooled more slowly, but those like this one then tend to crystallise. 1 more of this film's cells was dropped for beginning to crystallise. r²SCAN relaxed the cells to zero pressure, though a cube keeps a shear stress of about 1 GPa, and aged them: it put a vacancy (neutral, and +2) or a proton at each O, or a hydride beside each metal atom, relaxed, undid that and relaxed again, and kept any form that was over 0.04 eV lower with no O–O or metal–metal bond. A wider search can still find lower ones. A sputtered or ALD film isn't made so, and its structure may differ.", "known_errors": "At 30 sites of ten such defects in three compositions, r²SCAN's search was repeated with up to twice the starts and other random shakes. Of their 55 forms, 51 kept their energy within 0.05 eV. The other four differed by 0.3 to 0.5 eV (20 to 35% of r²SCAN's mean gap), two each way, so a search can miss a lower form. In cells four times as large, relaxed again in r²SCAN at the lower cutoff and with no new search, 55 formation energies moved by 0.13 eV, and 39 levels by 0.12 (root mean squares; both about 9% of that gap). Those of charged added O, of two holes and of two trapped electrons moved by up to 0.5. At the same structures, 16 r²SCAN levels differed in VASP by 0.04 eV, and 47 formation energies by 0.08 (root mean squares; 3 and 6% of that gap).", "lab_check": "No energy or level of this defect in an amorphous film was compared with a measurement, so those and their trends with composition are unchecked. In crystals, the enthalpies of making Zn(OH)₂, GaOOH and In(OH)₃ from their metals' oxides and water vapour were compared with measured ones, at 298 K and with r²SCAN's harmonic modes. HSE06's were 20% off (0.14 eV for each H₂O; a root mean square), within our bar of 0.2 eV, DD-PBE0's 19%, HISS's 18% and r²SCAN's 6%. HSE06's changes between metals were off by 97% of the measured changes (0.2 eV), which misses our bar of 50%, mostly as it binds GaOOH's water too weakly. The other hybrids' were about as far off, and r²SCAN's by 25%.", "cell": {"atoms": "In60 Zn12 O102", "side_Å": 13.24, "film's_density_g/cm³": 6.63}, "site": "cell 3, site 105, an O that was chosen beside its cell's widest void, though its defect then led to a lower form of the cell", "cell's_gap_eV": {"r²SCAN": 0.99, "HSE06": 1.99, "DD-PBE0": 2.62, "HISS": 2.9, "HSE06, relaxed": 2.03}, "charges": [{"charge": "0", "starting_structures": "168", "it_is": "two hydroxyls", "its_anions": [{"atom": "O", "its_metals_(and_how_many_O_each_has)": "Zn at 2.00 Å (5 O), In at 2.27 Å (5 O), In at 2.28 Å (5 O)", "Bader_charge_e": -1.3}, {"atom": "O", "its_metals_(and_how_many_O_each_has)": "Zn at 2.10 Å (4 O), In at 2.20 Å (6 O), In at 2.22 Å (6 O)", "Bader_charge_e": -1.27}], "hydrogen": [{"nearest_O_Å": 1.007, "next_O_Å": 1.58, "between_those_O_Å": 2.56, "nearest_O's_metals": "Zn at 2.00 Å (5 O), In at 2.27 Å (5 O), In at 2.28 Å (5 O)", "other_H_Å": 6.971, "Bader_charge_e": 0.61}, {"nearest_O_Å": 0.978, "next_O_Å": 1.84, "between_those_O_Å": 2.73, "nearest_O's_metals": "Zn at 2.10 Å (4 O), In at 2.20 Å (6 O), In at 2.22 Å (6 O)", "other_H_Å": 6.971, "Bader_charge_e": 0.59}], "from_the_chosen_site_Å": 2.24, "film's_change": {"furthest_move": "O by 0.96 Å", "move_over_0.5_Å": "4 O and 1 In", "bonds_broken": "3 In–O", "bonds_made": "2 In–O"}, "its_own_atoms'_wavenumbers_cm⁻¹": [3463, 2869, 1262, 1030, 989, 793, 441, 416, 379, 375, 319, 259], "formation_energy_eV": {"r²SCAN": -1.66, "HSE06": -1.36, "DD-PBE0": -1.37, "HISS": -1.59, "HSE06, relaxed": -1.37}, "to_add_for_a_free_energy_eV": {"against": "0.01 bar of H₂O", "100 °C": 0.87}, "lowest_form_of_the_other_sort": {"it_is": "a whole molecule", "its_anions": [{"atom": "O", "its_metals_(and_how_many_O_each_has)": "In at 2.22 Å (5 O)", "Bader_charge_e": -1.31}], "hydrogen": [{"nearest_O_Å": 1.046, "next_O_Å": 1.47, "between_those_O_Å": 2.49, "nearest_O's_metals": "In at 2.22 Å (5 O)", "other_H_Å": 1.709, "Bader_charge_e": 0.63}, {"nearest_O_Å": 1.03, "next_O_Å": 1.48, "between_those_O_Å": 2.5, "nearest_O's_metals": "In at 2.22 Å (5 O)", "other_H_Å": 1.709, "Bader_charge_e": 0.64}], "from_the_chosen_site_Å": 1.71, "film's_change": {"furthest_move": "O by 1.28 Å", "move_over_0.5_Å": "11 O, 5 In and 2 Zn", "bonds_broken": "11 In–O and 1 Zn–O", "bonds_made": "11 In–O and 2 Zn–O"}, "its_own_atoms'_wavenumbers_cm⁻¹": [2485, 2229, 1566, 1192, 1120, 969, 401, 248, 230], "formation_energy_eV": {"r²SCAN": -0.99, "HSE06": -0.61, "DD-PBE0": -0.62, "HISS": -0.61, "HSE06, relaxed": -0.67}, "to_add_for_a_free_energy_eV": {"against": "0.01 bar of H₂O"}}}], "two_hydroxyls_over_the_whole_molecule_eV": {"r²SCAN": -0.68, "HSE06": -0.75, "DD-PBE0": -0.75, "HISS": -0.98, "HSE06, relaxed": -0.7}, "notes": ["Adding this defect and undoing it lowered the cell by 0.27 eV in r²SCAN, so the search began again from the lower cell, in which the chosen O may have moved, and all values are counted from that.", "At charge 0, a lower form of at least one sort was kept from the search before that. Its film's change may include the difference between the two cells.", "In the form of the other sort, the film doesn't go back once the defect is undone, but in r²SCAN stays 0.06 eV over where it began."], "note_on_the_runs": "A run of rough relaxations has up to four, with the time of all and the steps of the longest.", "run_times": ["rough r²SCAN relaxations of a search, in our DFT code, 93 runs (174 to 177 atoms): 123 to 2,119 s each on 4 vCPUs (AMD EPYC, Intel Xeon).", "relaxations with a learned potential, and not DFT, 2 runs (177 atoms): 7 to 8 s each on one shared H100.", "r²SCAN relaxation and single point, in our DFT code, 5 runs (174 to 177 atoms): 187 to 669 s each on 8 vCPUs (AMD EPYC, Intel Xeon).", "single points in HSE06, DD-PBE0, HISS, with the search for lower states, in our DFT code, 3 runs (174 to 177 atoms): 42 to 49 s each on one H100.", "HSE06 relaxation and single point, in our DFT code, 3 runs (174 to 177 atoms): 26 to 29 s each on one H100.", "r²SCAN force constants by finite differences, in our DFT code, 3 runs (174 to 177 atoms): 447 to 1,255 s each on 8 vCPUs (AMD EPYC, Intel Xeon).", "the molecule H₂O in each method, with its modes, in our DFT code (3 atoms): 172 s on 8 vCPUs (AMD EPYC).", "rough r²SCAN relaxations of a search, in our DFT code (174 atoms): 53 s on 8 vCPUs (AMD EPYC).", "single points in r²SCAN, HSE06, DD-PBE0, HISS, with the search for lower states, in our DFT code (174 atoms): 137 s on one H100.", "single points in HSE06, with the search for lower states, in our DFT code (174 atoms): 40 s on one H100."]}